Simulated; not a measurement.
{"formula": "GaC3H7S2", "space_group": "P-1", "property": "orbital make-up of the electronic states", "method": {"name": "r²SCAN+rVV10, with Löwdin's projections of the states", "program": "our DFT code", "known_error": "In our tests on 61 crystals, our DFT code and VASP agreed within 0.05 eV on a centre and 1 point on a share nine times in ten, but another choice of orbitals often changes a share by 10 to 60% of itself, and typically moves a centre by 0.1 eV, or by 0.3 for an early metal's d and 0.7 for a metal's p."}, "notes": ["Our DFT code projects the states on free atoms' orbitals, made orthogonal by Löwdin's method, and our own script averages over energy, so counts and shares are approximate.", "A shell's centre is the mean energy of the middle 80% of its filled states, over all its element's atoms, and its marks are the means around their 10% and 90% points. Its count includes its share of the bonds, so a formally empty shell has one too.", "The shares of the highest filled and the lowest empty state are means over any states that are degenerate with them. Those within 0.3 eV can differ, since a flatter band nearby can outweigh that state.", "The rest of the states lies in shells that aren't named, such as most elements' outer s, or in no orbital, as between the atoms.", "The remaining notes are on the crystal's structure and ground state.", "In a crystal of molecules, the gap in r²SCAN+rVV10 was typically 35 to 45% narrower than by G₀W₀ in our tests."], "values": {"filled_shells": {"Ga 4s": {"electrons_per_atom": 1.0, "centre_eV": -6.57, "lower_mark_eV": -12.7, "upper_mark_eV": -3.4}, "Ga 4p": {"electrons_per_atom": 1.6, "centre_eV": null, "lower_mark_eV": null, "upper_mark_eV": -1.2}, "C 2p": {"electrons_per_atom": 3.4, "centre_eV": -4.89, "lower_mark_eV": null, "upper_mark_eV": -2.2}, "H 1s": {"electrons_per_atom": 0.7, "centre_eV": -5.34, "lower_mark_eV": -10.4, "upper_mark_eV": -2.6}, "S 3p": {"electrons_per_atom": 4.4, "centre_eV": -2.34, "lower_mark_eV": -6.5, "upper_mark_eV": -0.3}}, "shares_within_0.3_eV_of_the_valence_band_top_percent": {"S 3p": 86, "C 2p": 6, "H 1s": 4, "Ga 4p": 1, "the rest": 2}, "shares_within_0.3_eV_of_the_conduction_band_bottom_percent": {"S 3p": 26, "Ga 4p": 24, "C 2p": 13, "Ga 4s": 9, "H 1s": 5, "the rest": 24}, "shares_of_the_highest_filled_state_percent": {"S 3p": 87, "C 2p": 7, "H 1s": 4, "Ga 4p": 1, "the rest": 2}, "shares_of_the_lowest_empty_state_percent": {"S 3p": 25, "Ga 4p": 25, "C 2p": 12, "Ga 4s": 11, "H 1s": 5, "the rest": 23}}, "structure": {"cell": {"a": 6.476, "b": 6.624, "c": 7.07, "alpha": 73.87, "beta": 81.18, "gamma": 84.93}, "sites": [["Ga", "2i", 0.1429, 0.2836, 0.0187], ["C", "2i", 0.2071, 0.0657, 0.2528], ["C", "2i", 0.2284, 0.5686, 0.6011], ["C", "2i", 0.3262, 0.6926, 0.7122], ["H", "2i", 0.0627, 0.6141, 0.5953], ["H", "2i", 0.0925, 0.9447, 0.2885], ["H", "2i", 0.2009, 0.1305, 0.3797], ["H", "2i", 0.3071, 0.6053, 0.4479], ["H", "2i", 0.2996, 0.8615, 0.6483], ["H", "2i", 0.3628, -0.0061, 0.2237], ["H", "2i", 0.4944, 0.6569, 0.7052], ["S", "2i", 0.226, 0.6373, 0.978], ["S", "2i", 0.2611, 0.284, 0.7044]], "relaxed_in": "r²SCAN+rVV10", "starting_structure": "a measured one from the Crystallography Open Database"}, "ground_state": {"method": "r²SCAN+rVV10", "program": "our DFT code", "energy_above_hull_meV_per_atom": 113, "magnetic_order": "none"}, "notes_on_the_results": {"notes": ["Part of Ga 4p lies far down, among the s bands, which pull its lower mark down to −13.6 eV, and can pull its centre too, which comes out at −5.06 eV, so neither is given as a value.", "Part of C 2p lies far down, among the s bands, which pull its lower mark down to −9.2 eV, so that isn't given as a value.", "Energies are from the valence-band top, and states are counted down to −12 eV, or −17 for Ga 4s, Ga 4p, C 2p and S 3p. A shell may have gaps between its marks, so its centre is a mean and needn't be a level. Weight in a distant band can pull a mark far out, and the centre too."]}, "run_times": {"this_property": ["Our DFT code, r²SCAN+rVV10 single point with density of states (26 atoms, 4×4×4 k-mesh, 9×9×9 k-mesh for the density of states): 39 s on 16 vCPUs (AMD EPYC)."]}}